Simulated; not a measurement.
{"formula": "CuMg2GaS4", "space_group": "I-42m", "property": "Pockels effect", "method": {"name": "r²SCAN perturbation theory for χ⁽²⁾, the Raman tensors, the Born charges and the vibrations at Γ, in a clamped cell at 0 K and at low optical frequency", "program": "The DFT code, with our own scripts for combining those by Veithen, Gonze and Ghosez's formula", "known_error": "In our tests on ten bulk crystals with gaps over 1.5 eV in r²SCAN, a main entry was typically 16% from the measured one and 0.6 to 1.3 times it, but three or four times off against films of AlN and GaN, and other entries were rougher."}, "notes": ["r is in Voigt's notation, with x, y and z along a, b and c. Symmetry gives the entries that aren't listed, and all change sign in the inverted crystal.", "Each largest value is over all polarisations of the light and directions of the field. The field's sense, which isn't given, is the one that makes r positive, and its parts' signs follow that.", "A field E changes the refractive index n by −n³rE/2.", "Copper's filled 3d levels lie too high in r²SCAN, which often makes the gap far too narrow, so the electrons' response may be several times too large.", "A direction in square brackets is a lattice vector's.", "The remaining notes are on the crystal's structure and ground state.", "r²SCAN puts Cu's and Ag's filled d levels too high, so such a compound's gap is typically 0.6 to 1.1 eV too narrow, and can close."], "structure": {"cell": {"a": 5.494, "c": 10.919}, "sites": [["Cu", "2a", 0, 0, 0], ["Mg", "4d", 0, 0.5, 0.25], ["Ga", "2b", 0, 0, 0.5], ["S", "8i", 0.2464, 0.2464, 0.384]], "relaxed_in": "r²SCAN", "starting_structure": "a calculated one, made by putting other elements into a structure from the Materials Project or the Crystallography Open Database and relaxing it with the learned potential PET-OMat"}, "values": {"largest_r_pm_per_V": 0.6, "largest_n3r_pm_per_V": 7.48, "largest_n3r_over_the_permittivity_along_the_field_pm_per_V": 1.0, "of_the_largest_r": {"light_polarised": "along [110]", "field": "along c", "electrons_part_pm_per_V": -0.3, "ions_part_pm_per_V": 0.9, "clamped_permittivity_along_the_field": 7.49, "vibrations_that_give_most": [{"frequency_cm-1": 211, "part_pm_per_V": 1.54, "kinetic_energy": "51% on S, 30% on Ga and 13% on Cu"}, {"frequency_cm-1": 355, "part_pm_per_V": -0.49, "kinetic_energy": "57% on Mg and 41% on S"}]}, "r_pm_per_V": {"r63": 0.6, "r41": -0.31}, "electrons_parts_pm_per_V": {"r63": -0.3, "r41": -0.32}, "ions_parts_pm_per_V": {"r63": 0.9, "r41": 0.01}, "refractive_indices_for_light_polarised": {"across c": 2.317, "along c": 2.214}}, "ground_state": {"method": "r²SCAN", "program": "dft", "energy_above_hull_meV_per_atom": 38, "magnetic_order": "none"}, "notes_on_the_results": {"notes": ["The electrons' response keeps r²SCAN's own gap, which is about 2.1 eV on its k-mesh, though a mesh can miss the band edges. The cell is clamped, as above its acoustic resonances, so the part that a piezoelectric strain adds is left out.", "The product n³r is largest for about the same light and field as r.", "The ratio of n³r to the clamped permittivity along the field is largest for about the same light and field as r."]}, "run_times": {"this_property": ["r²SCAN DFPT Raman tensors and χ⁽²⁾ with their ground state (8 atoms, 5×5×5 k-mesh, 6×6×6 k-mesh for the density and further k-points of its own for the field's response): 89 s on 16 vCPUs (AMD EPYC).", "r²SCAN DFPT Γ-point phonons, permittivity and Born charges with their ground state (8 atoms, 5×5×5 k-mesh, further k-points of its own for the field's response): 28 s on 16 vCPUs (AMD EPYC).", "Together these used 31 vCPU-minutes."]}}